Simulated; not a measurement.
{"formula": "KHgSbSe3", "space_group": "P2_1/m", "property": "Bader charges", "method": {"name": "r²SCAN+rVV10, with Bader's analysis of the density", "program": "our DFT code", "known_error": "In our tests on over 100 crystals, our DFT code's and VASP's mean charges of an element differed by 0.01 e in the median, and by about 0.3 e at most, in perchlorates, where our DFT code's match a calculation with all the electrons."}, "notes": ["Sites are numbered by element in the order of the structure's list, and are given only where an element's atoms differ by 0.05 e or more.", "A Bader charge is not an oxidation state: in a salt it's usually smaller, and in an alloy it also counts how the atoms share the space.", "Our own script averages the atoms' charges, and gives any maximum of the density on a bond between two like atoms of a non-metal or metalloid to those atoms.", "The values leave out spin–orbit coupling.", "The remaining notes are on the crystal's structure and ground state.", "The gap in r²SCAN+rVV10 is typically 20 to 30% too narrow, by our tests."], "structure": {"cell": {"a": 8.764, "b": 4.232, "c": 9.94, "beta": 102.73}, "sites": [["K", "2e", 0.1907, 0.25, 0.2441], ["Hg", "2e", 0.1032, 0.25, 0.6166], ["Sb", "2e", 0.6662, 0.25, 0.1232], ["Se", "2e", 0.1167, 0.25, 0.8874], ["Se", "2e", 0.565, 0.25, 0.8575], ["Se", "2e", 0.7761, 0.25, 0.4859]], "relaxed_in": "r²SCAN+rVV10", "starting_structure": "a calculated one from the Alexandria database"}, "values": {"mean_charges_e": {"K": 0.82, "Hg": 0.33, "Sb": 1.05, "Se": -0.73}, "charges_of_unlike_sites_e": {"Se1": -0.74, "Se2": -0.81, "Se3": -0.65}, "mean_basin_volumes_Å3": {"K": 21.5, "Hg": 24.3, "Sb": 23.1, "Se": 35.3}}, "ground_state": {"method": "r²SCAN+rVV10", "program": "our DFT code", "energy_above_hull_meV_per_atom": 38, "magnetic_order": "none"}, "notes_on_the_results": {"notes": ["The basins leave out 3% of the cell, where the density is under 0.001 electrons per bohr³."]}, "run_times": {"this_property": ["Our DFT code, r²SCAN+rVV10 single point with Bader charges (12 atoms, 100 k-points): 9 s on 16 vCPUs (AMD EPYC)."]}}